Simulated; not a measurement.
{"reaction": "Cr(acac)3 + H2O → Cr(OH)(acac)2 + Hacac", "what": "Exchange of acac in tris(acetylacetonato)chromium with H2O, in the gas", "ligands": {"acac": "acetylacetonato", "OH": "hydroxo"}, "about": "Each species is calculated as one uncharged molecule in vacuum, in its lowest form found, whatever its form in a real solid, liquid or vapour. Molecules are chosen to fill series, and some have never been made.", "series": ["Exchange of acac in M(acac)3 with H2O, in the gas", "Exchange of X in CrX3 with H2O, in the gas", "Exchange of acac in Cr(acac)3 with a co-reactant, in the gas"], "method": {"program": "The DFT code, in Gaussian basis sets, with all electrons and scalar relativity (X2C).", "structures": "Shapes, conformers and spins were searched with the learned potential OrbMol-v2. The lowest few of each spin were then relaxed in PBE0-D3(BJ), which also gave the harmonic vibrations. That used x2c-TZVPPall on C and H, and the energies' basis on other atoms.", "energies": "Single points on those structures, each with a search for lower electronic states, in x2c-TZVPPall (quadruple zeta from K on) with added diffuse functions, and with no counterpoise correction. Open shells are unrestricted, and so is a singlet where that lowers it. Each species has the spin that is lowest in ωB97M-V, which is the main method. ωB97M(2) is a double hybrid. Its second-order term can fail badly for a partly filled d shell, above all in the first row.", "thermal_terms": "An ideal gas at 1 bar, of rigid rotors with PBE0-D3(BJ)'s unscaled harmonic vibrations. The entropy of modes under about 100 cm⁻¹ is damped by Grimme's formula. Only one conformer counts, so entropies and free energies of floppy molecules are rough. All the methods share these terms, and the spin–orbit shift.", "charges_and_bond_orders": "Intrinsic charges and spin populations come from the DFT code's own form of intrinsic atomic orbitals, and bond orders are Wiberg–Mayer indices in similar orbitals.", "spin_orbit_coupling": "Only degenerate radicals' first-order lowering is counted, from their PBE0 orbitals, or for a free atom from the DFT code's built-in PBE atom."}, "check_against_measurements": "This reaction counts as unchecked, as the check had too few cases like it. On 30 measured exchange enthalpies (nearly all the mean, per ligand, of replacing all of a centre's halides, methyls or hydrides with HF or water), ωB97M-V is off by a mean of 5 kJ/mol (11%), and passes the marks that were set beforehand.", "check_of_the_search": "Of 139 random reactions that were searched again, with 2.5 times the effort and other random starts, 0 of 263 species and 2 of 32 saddles came out over 4 kJ/mol lower. The largest fall in a barrier was 41 kJ/mol (13%). The reaction enthalpies moved by a mean of 0.1 kJ/mol (0.04%). That leaves out 1 whose repeat hadn't ended.", "products_less_reactants": {"enthalpy_at_298_K_kJ_per_mol": {"ωB97M-V": 133.8, "PBE0-D3(BJ)": 126.1, "r²SCAN-D4": 130.3, "ωB97M(2)": 134.7}, "agreement": "The 4 values agree on its sign. They span 9 kJ/mol, or 6% of ωB97M-V's.", "its_parts_kJ_per_mol": {"ωB97M-V electronic energy": 135.3, "spin–orbit shift": 0.0, "PBE0-D3(BJ) zero-point energy": 2.8, "heating to 298 K": -4.3}, "PBE0-D3(BJ)_entropy_at_298_K_J_per_mol_K": 73, "ωB97M-V_Gibbs_energy_at_1_bar_kJ_per_mol": {"298 K": 112, "500 K": 96, "700 K": 80}, "D3(BJ)_dispersion's_part_of_PBE0's_value_kJ_per_mol": 14.1}, "barrier": {"path": "One step, in the reactant's spin, in which one molecule of the co-reactant binds to the centre, and passes a hydrogen to the leaving ligand's donor atom. No other mechanism was searched, and one may be faster. Any complex of the two reactants isn't calculated here. Where a Lewis acid meets a base such as NH3 or H2O, the barrier from their complex can be higher by 100 kJ/mol or more.", "search": "It's the lowest found in 32 tries with the learned potential OrbMol-v2, refined in PBE0-D3(BJ). Only the potential's own saddle, which lies close by, was followed downhill to both sides.", "check_against_measurements": "This kind of step is unchecked, as the check had no such case. A check on 9 measured activation energies (of β-hydride elimination from alkyls of B, Al and Ga, and of the decay of SiH4, Si2H6 and GeH4) missed its marks, as only 5 gave a saddle in PBE0. With ωB97M-V added for such saddles, 9 of the same cases give one, and ωB97M-V is off by a mean of 10 kJ/mol (6.3%), and most on Si2H6, whose saddle lies under its products. Its changes between like molecules are 83% off, and too few are clear for a verdict.", "notes": ["In enthalpy the saddle lies below the separate products, so parting those takes more than this barrier."], "from_the_separate_reactants_to_the_saddle_without_tunnelling": {"enthalpy_at_298_K_kJ_per_mol": {"ωB97M-V": 92.1, "PBE0-D3(BJ)": 90.3, "r²SCAN-D4": 90.7, "ωB97M(2)": 95.5}, "agreement": "The 4 values agree on its sign. They span 5 kJ/mol, or 6% of ωB97M-V's.", "its_parts_kJ_per_mol": {"ωB97M-V electronic energy": 98.4, "spin–orbit shift": 0.0, "PBE0-D3(BJ) zero-point energy": -1.7, "heating to 298 K": -4.6}, "PBE0-D3(BJ)_entropy_at_298_K_J_per_mol_K": -135, "ωB97M-V_Gibbs_energy_at_1_bar_kJ_per_mol": {"298 K": 133, "500 K": 161, "700 K": 189}, "D3(BJ)_dispersion's_part_of_PBE0's_value_kJ_per_mol": -11.0}, "saddle_in_PBE0-D3(BJ)": {"imaginary_wavenumber_cm⁻¹": 618, "breaking": [{"bond": "O–H", "length_Å": 1.417, "order": 0.27}, {"bond": "Cr–O", "length_Å": 2.113, "order": 0.24}], "forming": [{"bond": "O–H", "length_Å": 1.1, "order": 0.51}, {"bond": "Cr–O", "length_Å": 1.919, "order": 0.53}], "moving_hydrogen's_intrinsic_charge_e": 0.39, "centre's_intrinsic_charge_e": 1.5, "atoms_Å": "Cr 0.000 0.000 0.000; C -2.739 -1.538 1.942; C -2.398 -0.096 2.092; O -1.802 0.412 1.024; C -2.701 0.602 3.210; C -2.372 1.997 3.446; C -2.890 2.586 4.735; O -1.720 2.675 2.670; H -1.821 -2.132 1.940; H -3.234 -1.706 0.985; H -3.376 -1.881 2.753; H -3.240 0.073 3.984; H -2.560 3.618 4.828; H -3.982 2.546 4.753; H -2.535 2.005 5.590; C 0.146 -4.258 -0.096; C 0.341 -2.870 0.431; O -0.181 -1.949 -0.261; C 1.041 -2.677 1.625; C 1.237 -1.427 2.219; C 1.949 -1.335 3.532; O 0.847 -0.324 1.739; H -0.923 -4.456 -0.192; H 0.601 -5.014 0.540; H 0.573 -4.319 -1.099; H 1.431 -3.546 2.132; H 2.238 -2.309 3.920; H 2.838 -0.713 3.410; H 1.302 -0.830 4.252; C 3.402 0.463 -2.415; C 1.951 0.394 -2.054; O 1.717 0.021 -0.862; C 0.987 0.719 -3.002; C -0.393 0.631 -2.777; C -1.345 0.960 -3.883; O -0.925 0.279 -1.689; H 3.897 1.180 -1.757; H 3.863 -0.510 -2.234; H 3.559 0.753 -3.451; H 1.322 1.027 -3.981; H -1.938 1.827 -3.583; H -2.038 0.128 -4.020; H -0.838 1.176 -4.820; O -0.143 1.881 0.354; H -1.290 1.386 1.023; H 0.440 2.226 1.031"}}, "repeat_with_ωB97M-V's_structures": {"reaction": {"enthalpy_at_298_K_kJ_per_mol": {"ωB97M-V": 135.1, "PBE0-D3(BJ)": 128.1, "r²SCAN-D4": 134.3, "ωB97M(2)": 137.4}, "change_from_the_first_kJ_per_mol": {"ωB97M-V electronic energy": -0.8, "zero-point energy": 2.8}}, "barrier": {"enthalpy_at_298_K_kJ_per_mol": {"ωB97M-V": 91.6, "PBE0-D3(BJ)": 89.3, "r²SCAN-D4": 90.6, "ωB97M(2)": 96.1}, "change_from_the_first_kJ_per_mol": {"ωB97M-V electronic energy": -0.1, "zero-point energy": -0.2}}}, "rates": {"method": "Transition-state theory for this one path, with no tunnelling or recrossing, for a free precursor molecule in 100 Pa of the co-reactant. It's capped where the step or its reverse would outrun the collisions of hard spheres 5 Å across. Where the two bind by over about 90 kJ/mol, most of the precursor can be held as their complex, and reacts more slowly than this. It's the forward rate alone, in the high-pressure limit, so a small molecule at a reactor's pressure can be far slower, and a surface far faster. The rates aren't checked against measurements, and an error of 10 kJ/mol changes one 8-fold at 300 °C. The methods share their entropies, whose error can be tenfold too, and isn't in the spread.", "200 °C": {"log10_of_the_rate_per_s": {"ωB97M-V": -7.4, "PBE0-D3(BJ)": -7.2, "r²SCAN-D4": -7.2, "ωB97M(2)": -7.7}, "spread_across_methods_in_powers_of_ten": 0.6, "in_ωB97M-V": {"set_by": "the saddle", "ΔH_kJ_per_mol": 92, "log10_of_the_prefactor_of_exp(−ΔH/RT)_per_s": 2.8}}, "300 °C": {"log10_of_the_rate_per_s": {"ωB97M-V": -5.5, "PBE0-D3(BJ)": -5.4, "r²SCAN-D4": -5.4, "ωB97M(2)": -5.8}, "spread_across_methods_in_powers_of_ten": 0.5, "in_ωB97M-V": {"set_by": "the saddle", "ΔH_kJ_per_mol": 93, "log10_of_the_prefactor_of_exp(−ΔH/RT)_per_s": 2.9}}, "400 °C": {"log10_of_the_rate_per_s": {"ωB97M-V": -4.2, "PBE0-D3(BJ)": -4.1, "r²SCAN-D4": -4.1, "ωB97M(2)": -4.5}, "spread_across_methods_in_powers_of_ten": 0.4, "in_ωB97M-V": {"set_by": "the saddle", "ΔH_kJ_per_mol": 94, "log10_of_the_prefactor_of_exp(−ΔH/RT)_per_s": 3.0}}}, "species": [{"species": "Cr(acac)3", "name": "tris(acetylacetonato)chromium", "formula": "C15H21CrO6", "spin": "quartet", "⟨S²⟩_in_ωB97M-V": 3.766, "spins_tried": ["doublet", "quartet"], "starts_relaxed": {"by the learned potential": 38, "by DFT, until clearly higher": 3}, "in_PBE0-D3(BJ)": {"bonds_to_the_centre": [{"ligand": "acac", "count": 3, "binds": "by 2 of its 2 possible donor atoms", "distances_Å": {"Cr–O": [1.967, 1.967]}, "sum_of_those_bonds'_orders": 0.79, "ligand's_intrinsic_charge_e": -0.5}], "angles_degrees": {"O–Cr–O": [90, 180]}, "centre's_charge_e": {"intrinsic": 1.51, "Bader": 1.96}, "centre's_intrinsic_spin_population": 2.94, "dipole_moment_D": 0.08, "highest_filled_level_eV": -6.2, "orbital_gap_eV": 4.69, "zero_point_energy_kJ_per_mol": 895.6, "entropy_at_298_K_J_per_mol_K": 705, "strongest_harmonic_infrared_bands_[cm⁻¹,km/mol]": [[452, 221], [1449, 498], [1507, 386], [1578, 1137], [1648, 1942]], "atoms_Å": "Cr 0.000 0.000 0.000; C -3.694 -0.974 1.874; C -2.514 -0.144 1.468; O -1.657 -0.741 0.756; C -2.434 1.187 1.883; C -1.385 2.047 1.547; C -1.391 3.454 2.060; O -0.391 1.741 0.828; H -3.342 -1.863 2.400; H -4.211 -1.316 0.976; H -4.390 -0.427 2.507; H -3.231 1.576 2.499; H -0.499 3.612 2.669; H -1.328 4.143 1.215; H -2.277 3.679 2.650; C 1.202 -3.890 -1.240; C 1.074 -2.687 -0.355; O 0.398 -1.735 -0.838; C 1.683 -2.690 0.902; C 1.605 -1.629 1.808; C 2.299 -1.737 3.132; O 0.982 -0.546 1.614; H 0.205 -4.284 -1.445; H 1.816 -4.670 -0.796; H 1.631 -3.586 -2.197; H 2.243 -3.566 1.193; H 2.801 -2.693 3.263; H 3.028 -0.929 3.214; H 1.569 -1.594 3.930; C 3.214 1.749 -2.174; C 1.820 1.284 -1.882; O 1.662 0.730 -0.756; C 0.814 1.485 -2.830; C -0.519 1.109 -2.646; C -1.516 1.368 -3.733; O -0.984 0.548 -1.612; H 3.504 2.487 -1.424; H 3.899 0.905 -2.077; H 3.308 2.185 -3.166; H 1.082 1.964 -3.760; H -2.331 1.974 -3.333; H -1.949 0.417 -4.050; H -1.076 1.870 -4.592"}}, {"species": "H2O", "name": "water", "formula": "H2O", "smiles": "O", "spin": "singlet"}, {"species": "Cr(OH)(acac)2", "name": "bis(acetylacetonato)(hydroxo)chromium", "formula": "C10H15CrO5", "spin": "quartet", "⟨S²⟩_in_ωB97M-V": 3.769, "spins_tried": ["doublet", "quartet"], "starts_relaxed": {"by the learned potential": 38, "by DFT, until clearly higher": 3}, "in_PBE0-D3(BJ)": {"bonds_to_the_centre": [{"ligand": "OH", "count": 1, "distances_Å": {"Cr–O": 1.811}, "bond_order": 0.82, "relaxed_force_constant_N_per_m": 318, "ligand's_intrinsic_charge_e": -0.5}, {"ligand": "acac", "count": 1, "binds": "by 2 of its 2 possible donor atoms", "distances_Å": {"Cr–O": [1.96, 1.965]}, "sum_of_those_bonds'_orders": 0.78, "ligand's_intrinsic_charge_e": -0.52}, {"ligand": "acac", "count": 1, "binds": "by 2 of its 2 possible donor atoms", "distances_Å": {"Cr–O": [1.924, 1.957]}, "sum_of_those_bonds'_orders": 0.85, "ligand's_intrinsic_charge_e": -0.47}], "angles_degrees": {"O–Cr–O": [89, 90, 91, 127, 144, 177]}, "centre's_charge_e": {"intrinsic": 1.5, "Bader": 1.9}, "centre's_intrinsic_spin_population": 2.94, "dipole_moment_D": 4.48, "highest_filled_level_eV": -6.05, "orbital_gap_eV": 4.38, "zero_point_energy_kJ_per_mol": 632.2, "entropy_at_298_K_J_per_mol_K": 599, "strongest_harmonic_infrared_bands_[cm⁻¹,km/mol]": [[1446, 392], [1502, 213], [1577, 814], [1644, 832], [1666, 255]], "atoms_Å": "Cr 0.000 0.000 0.000; O -1.552 0.929 -0.093; H -1.922 0.979 -0.977; C 0.231 -1.478 -3.970; C 0.388 -1.459 -2.482; O -0.173 -0.490 -1.890; C 1.098 -2.482 -1.849; C 1.217 -2.602 -0.463; C 1.899 -3.800 0.122; O 0.773 -1.767 0.379; H -0.832 -1.489 -4.217; H 0.647 -0.557 -4.382; H 0.719 -2.335 -4.430; H 1.524 -3.260 -2.465; H 2.735 -3.467 0.740; H 1.201 -4.319 0.781; H 2.259 -4.488 -0.640; C 3.954 1.442 0.052; C 2.618 1.033 0.589; O 1.770 0.693 -0.298; C 2.383 1.057 1.958; C 1.141 0.767 2.543; C 0.976 0.897 4.025; O 0.112 0.410 1.910; H 4.372 0.619 -0.532; H 3.822 2.284 -0.630; H 4.650 1.720 0.841; H 3.190 1.366 2.606; H 1.891 1.213 4.522; H 0.651 -0.063 4.431; H 0.181 1.617 4.230"}}, {"species": "Hacac", "name": "acetylacetone (enol)", "formula": "C5H8O2", "smiles": "CC(=O)/C=C(/C)O", "spin": "singlet"}], "run_times": ["search over shapes, conformers and spins, with the learned potential OrbMol-v2, 4 runs (3 to 43 atoms): 13 to 721 s each on 4 vCPUs (AMD EPYC).", "PBE0-D3(BJ) relaxations and vibrations, in the DFT code (43 atoms): 2,634 s on 32 vCPUs (AMD EPYC).", "single points in four functionals, with PBE0's charges and bond orders, in the DFT code, 5 runs (43 to 46 atoms): 320 to 905 s each on 32 vCPUs (AMD EPYC, Intel Xeon).", "PBE0-D3(BJ) relaxations and vibrations, in the DFT code, 2 runs (3 to 15 atoms): 7 to 47 s each on 4 vCPUs (AMD EPYC).", "single points in four functionals, with PBE0's charges and bond orders, in the DFT code, 4 runs (3 to 15 atoms): 9 to 73 s each on 4 vCPUs (AMD EPYC).", "PBE0-D3(BJ) relaxations and vibrations, in the DFT code (31 atoms): 1,998 s on 16 vCPUs (AMD EPYC).", "single points in four functionals, with PBE0's charges and bond orders, in the DFT code, 2 runs (31 atoms): 437 to 466 s each on 16 vCPUs (AMD EPYC, Intel Xeon).", "search for the saddle point, with the learned potential OrbMol-v2 (46 atoms): 2,210 s on 4 vCPUs (AMD EPYC).", "PBE0-D3(BJ) saddle search and vibrations, in the DFT code (46 atoms): 1,260 s on 32 vCPUs (AMD EPYC).", "ωB97M-V relaxation and vibrations, in the DFT code, 2 runs (31 to 43 atoms): 1,400 to 2,222 s each on 32 vCPUs (AMD EPYC, Intel Xeon).", "ωB97M-V relaxation and vibrations, in the DFT code (3 atoms): 12 s on 4 vCPUs (AMD EPYC).", "ωB97M-V relaxation and vibrations, in the DFT code (15 atoms): 200 s on 8 vCPUs (Intel Xeon).", "ωB97M-V saddle search, relaxations and vibrations, in the DFT code (46 atoms): 208 s on one H100."]}